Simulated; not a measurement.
{"formula": "Cd4TeSeS2", "space_group": "I-42m", "property": "point defect", "of": {"defect": "N on Te's site"}, "method": {"name": "HSE06 supercell at one k-point, with the atoms held where r²SCAN+rVV10 left them after a search in PBEsol, and corrected for its size", "program": "VASP 6.6.1, with our DFT code for the band gap and the permittivities, and pydefect 0.10.1 for the correction", "known_error": "Only two deep acceptors' levels were checked, which were 0.06 and 0.13 eV deeper than measured."}, "notes": ["Charges from +1 to −1 were calculated, in a supercell of 48 atoms whose images lie 11.4 Å apart. There, at one mean-value k-point, away from Γ, VASP relaxed ten defect structures with PBEsol, and then, with r²SCAN+rVV10, the best at each charge that the defect held. A relaxation stops, often at its first step in the second functional, once it is predicted to gain under 4 meV more in the first or 8 meV in the second, and that gain is counted. One that runs out of steps may have up to 50 meV left. The size correction (after Kumagai and Oba) uses a static permittivity of 9.8.", "Only the nearest neighbours are listed, so longer bonds may be left out.", "The remaining notes are on the crystal's structure and ground state.", "Without spin–orbit coupling, a narrow gap in r²SCAN+rVV10 of a compound of Sb, Te, Hg or Tl can be too wide as well as too narrow.", "With spin–orbit coupling a gap in r²SCAN+rVV10 is usually too narrow, so it needn't be nearer the real one than the gap without."], "caution": "Some of these results are doubtful; see the notes after them.", "values": {"host_band_gap_eV": 1.59, "stable_charges": [1, -1], "further_charges_may_be_stable": true, "transition_levels": [{"charges": "+1/-1", "above_valence_band_eV": 0.1, "below_conduction_band_eV": 1.49}]}, "structure": {"cell": {"a": 6.09, "c": 12.104}, "sites": [["Cd", "8i", 0.2392, 0.2392, 0.3644], ["Te", "2a", 0, 0, 0], ["Se", "2b", 0, 0, 0.5], ["S", "4d", 0, 0.5, 0.25]], "relaxed_in": "r²SCAN+rVV10", "starting_structure": "a calculated one from the Alexandria database"}, "ground_state": {"method": "r²SCAN+rVV10", "program": "our DFT code", "energy_above_hull_meV_per_atom": 24, "magnetic_order": "none"}, "notes_on_the_results": {"notes": ["VASP then ran HSE06 on three of the defect's structures and on the perfect cell, with the atoms held. Those are the states that were stable in r²SCAN or might become so, and the hybrid hasn't tested any other charge. The valence-band top is the perfect cell's highest level, moved by r²SCAN's step from its k-point to the true top, and the gap of 1.6 eV is HSE06's by our DFT code. These values leave out spin–orbit coupling, which narrows the ground state's gap by 0.14 eV.", "As the Fermi level rises through the gap, the defect's charge goes from +1 to −1. (+1/−1) lies 0.10 eV above the valence-band top and 1.49 eV below the conduction-band bottom. It takes more than one electron at once, but there the charge 0 lies 0.01 eV higher by a hydrogen-like estimate, so near that a negative U isn't shown.", "Counting from the valence-band top, the study from r²SCAN+rVV10's energies, in the same gap, has (0/−1) shallow, about 0.092 eV from the valence-band top by a hydrogen-like model.", "At a charge of −1, it has 4 Cd at 2.19 Å, where Te had 4 Cd at 2.78 Å. At a charge of +1, it has 4 Cd at 2.16 Å, where Te had 4 Cd at 2.78 Å, and 2 S atoms have moved 1.1 to 1.2 Å towards the defect's site, and two S have formed a bond of 2.14 Å.", "In HSE06 some of the charge is in a band at a charge of 0, so that state is left out.", "These further numbers aren't settled. A state at a charge of 0 isn't counted, since some of the charge is in a band. If it is counted, then by HSE06's own states, at +1, 0 and −1, (+1/0) lies 0.03 eV above the valence-band top, and (0/−1) lies 0.17 eV above the valence-band top. The energy of so spread a hole depends on the cell. At its one k-point, the perfect crystal's highest filled level lies 0.08 eV below the valence-band top, and the hole gains up to 0.10 eV by exchange with itself.", "A charge of 0 came out stable in r²SCAN, and here its energy is only an estimate, so the level that skips it may be false.", "The level (+1/−1) lies so near the valence-band top that the charge +1 may not be stable."]}, "run_times": {"this_property": ["Our DFT code, r²SCAN single point, 2 runs (8 atoms): 6 s (75 k-points) and 24 s (200 k-points) on 4 vCPUs.", "Our DFT code, r²SCAN single point with band energies, 3 runs (8 atoms, 75 k-points): from 10 s (bands at 4 k-points) to 15 s (bands at 3 k-points) on 4 vCPUs (Intel Xeon), summing to 36 s.", "Our DFT code, HSE06 single point (8 atoms, 75 k-points): 44 s on 16 vCPUs (AMD EPYC).", "Our DFT code, r²SCAN DFPT Γ-point phonons, permittivity and Born charges with their ground state (8 atoms, 5×5×5 k-mesh, 8×8×8 k-mesh for the density and further k-points of its own for the field's response): 2.3 min on 16 vCPUs (AMD EPYC).", "pydefect, finite-size charge corrections, 11 runs: 2 to 4 s each on 4 vCPUs, summing to 30 s.", "Its runs, timed or not, include those on the perfect crystal, and the semilocal search for the defect's structures."]}}